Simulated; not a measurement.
{"formula": "Y3Sc2Ag3", "space_group": "Immm", "property": "orbital make-up of the electronic states", "method": {"name": "r²SCAN, with Löwdin's projections of the states", "program": "our DFT code", "known_error": "In our tests on 61 crystals, our DFT code and VASP agreed within 0.05 eV on a centre and 1 point on a share nine times in ten, but another choice of orbitals often changes a share by 10 to 60% of itself, and typically moves a centre by 0.1 eV, or by 0.3 for an early metal's d and 0.7 for a metal's p."}, "notes": ["Our DFT code projects the states on free atoms' orbitals, made orthogonal by Löwdin's method, and our own script averages over energy, so counts and shares are approximate.", "A shell's centre is the mean energy of the middle 80% of its filled states, over all its element's atoms, and its marks are the means around their 10% and 90% points. Its count includes its share of the bonds, so a formally empty shell has one too.", "Energies are from the Fermi level, and states are counted down to −12 eV, or −17 for Y 4d and Sc 3d. A shell may have gaps between its marks, so its centre is a mean and needn't be a level. Weight in a distant band can pull a mark far out, and the centre too.", "Densities of states are of both spins, and are converged to about 5%, except beside narrow peaks and in dips. Those at the Fermi level are averaged over about 0.1 eV, so beside a steep edge they take in its tail.", "The rest of the states lies in shells that aren't named, such as most elements' outer s, or in no orbital, as between the atoms. Most metals' empty p shells aren't projected on, so their neighbours' counts and shares take in part of that weight.", "The d shells of Y and Sc are wide enough to take in part of the neighbours' states, so their weight in the filled states and at the Fermi level can be too high."], "values": {"filled_shells": {"Y 4d": {"electrons_per_atom": 2.2, "centre_eV": -1.72, "lower_mark_eV": -5.0, "upper_mark_eV": -0.2}, "Sc 3d": {"electrons_per_atom": 1.8, "centre_eV": -0.85, "lower_mark_eV": -3.0, "upper_mark_eV": -0.1}, "Ag 4d": {"electrons_per_atom": 9.7, "centre_eV": -5.3, "lower_mark_eV": -5.6, "upper_mark_eV": -4.9}}, "states_at_the_fermi_level_per_eV_per_atom": 0.92, "mean_states_per_eV_per_atom_in_ranges_from_the_fermi_level": {"−1.5 to 0 eV": 0.76, "−0.3 to 0 eV": 0.84, "0 to 0.3 eV": 1.07, "0 to 1.5 eV": 1.0}, "shares_at_the_fermi_level_percent": {"Y 4d": 40, "Sc 3d": 35, "Ag 4d": 2, "the rest": 22}, "states_at_the_fermi_level_per_eV_per_atom_of_its_element": {"Y 4d": 0.98, "Sc 3d": 1.3, "Ag 4d": 0.06}}, "structure": {"cell": {"a": 3.571, "b": 5.129, "c": 21.085}, "sites": [["Y", "2a", 0, 0, 0], ["Y", "4j", 0.5, 0, 0.3771], ["Sc", "4i", 0, 0, 0.2326], ["Ag", "2c", 0.5, 0.5, 0], ["Ag", "4j", 0.5, 0, 0.1241]], "relaxed_in": "r²SCAN", "starting_structure": "a calculated one from the Alexandria database"}, "ground_state": {"method": "r²SCAN", "program": "our DFT code", "energy_above_hull_meV_per_atom": 23, "magnetic_order": "none"}, "notes_on_the_results": {"notes": ["Within 1.5 eV of the Fermi level the density of states, per eV and atom and averaged over about 0.1 eV, is highest (1.31) at +0.30 eV. Within 1.5 eV of the Fermi level it is lowest (0.37) at the lower end of that range."]}, "run_times": {"this_property": ["Our DFT code, r²SCAN single point with density of states (8 atoms, 10×10×10 k-mesh, 19×19×19 k-mesh for the density of states): 68 s on 16 vCPUs (AMD EPYC)."]}}